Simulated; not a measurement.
{"formula": "SrPdPt2Si2", "space_group": "P-3m1", "property": "relaxed structure and formation energy", "method": {"name": "r²SCAN", "program": "our DFT code", "known_error": "On alloys and other crystals with few anions or none in our tests, it missed measured formation enthalpies by 0.05 eV per atom and volumes by 1.5% on average. Its competing phases and elements may have used any of our builds. Put on one zero, their energies agreed within 0.13 meV per atom in nine of ten, but about one magnetic run in fifty ended in another state."}, "notes": ["A learned potential took the relaxation's first steps, and DFT finished it. No distortion of lower symmetry was looked for, except any that an order of spins or orbitals brings, so the crystal may be unstable against one.", "The values with spin–orbit coupling rest on a further run, with no atom moved. All the others leave it out. In our tests on six compounds, our DFT code and VASP differed by 0.01 eV per atom on average in the coupling's effect on the formation energy.", "The hull is built from a list of measured and predicted phases of these elements, in the same method. Most of those were relaxed by a learned potential and then loosely by DFT, which in a few left the potential's cell as it was.", "In our tests the cohesive energies of 22 transition metals missed by 0.4 eV per atom on average, and a compound carries its elements' errors in proportion.", "The states at the Fermi level are averaged over about 0.1 eV.", "The formation energy is relative to fcc Sr (ferromagnetic in r²SCAN, unlike the real metal; the moments lower that metal by about 8 meV per Sr atom), fcc Pd (ferromagnetic in r²SCAN, unlike the real metal; the moments lower that metal by about 10 meV per Pd atom), fcc Pt and diamond Si.", "Our list of phases has no other structure of this formula, so none was compared."], "structure": {"cell": {"a": 4.184, "c": 7.332}, "sites": [["Sr", "1a", 0, 0, 0], ["Pd", "1b", 0, 0, 0.5], ["Pt", "2d", "1/3", "2/3", 0.3157], ["Si", "2d", "1/3", "2/3", 0.6727]], "relaxed_in": "r²SCAN", "before_relaxation": {"source": "a calculated one from the Alexandria database", "space_group": "P-3m1", "cell": {"a": 4.227, "c": 7.301}, "sites": [["Sr", "1a", 0, 0, 0], ["Pd", "1b", 0, 0, 0.5], ["Pt", "2d", "1/3", "2/3", 0.3134], ["Si", "2d", "1/3", "2/3", 0.6735]]}}, "values": {"formation_energy_eV_per_atom": -0.904, "energy_above_hull_meV_per_atom": 33, "cohesive_energy_eV_per_atom": 5.34, "band_gap_eV": 0.0, "states_at_fermi_level_per_eV_per_atom": 0.39, "unenhanced_sommerfeld_coefficient_mJ_per_K2_per_mol_of_atoms": 0.92, "density_g_per_cm3": 9.56, "volume_Å3_per_atom": 18.53, "magnetic_order": "none", "formation_energy_with_spin_orbit_eV_per_atom": -0.887, "band_gap_with_spin_orbit_eV": 0.0, "states_at_fermi_level_with_spin_orbit_per_eV_per_atom": 0.43, "dimensions_of_bonding": 3, "is_polar": false, "nearest_neighbours_Å": {"Pt–Si": 2.42, "Pd–Si": 2.73, "Sr–Pt": 3.35}, "neighbours": {"Sr": "6 Pt at 3.35 Å, 6 Si at 3.41 Å and 2 Pd at 3.67 Å", "Pd": "6 Si at 2.73 Å, 6 Pt at 2.77 Å and 2 Sr at 3.67 Å", "Pt": "4 Si (3 at 2.42 and 1 at 2.62 Å), 3 Pd at 2.77 Å and 3 Sr at 3.35 Å", "Si": "4 Pt (3 at 2.42 and 1 at 2.62 Å), 3 Pd at 2.73 Å and 3 Sr at 3.41 Å"}, "shortest_distances_of_other_pairs_Å": {"Si–Si": 3.5, "Pt–Pt": 3.63}, "lowest_mixture_of_other_formulas": [{"formula": "SrPt2Si2", "space_group": "C2/c", "share_of_atoms": 0.417, "formation_energy_eV_per_atom": -1.004, "structure_is_from": "our own calculations"}, {"formula": "SrPt2Si", "space_group": "Cmcm", "share_of_atoms": 0.333, "formation_energy_eV_per_atom": -1.045, "structure_is_from": "our own calculations"}, {"formula": "Pd2Si", "space_group": "P-62m", "share_of_atoms": 0.25, "formation_energy_eV_per_atom": -0.683, "structure_is_from": "the Materials Project"}], "energy_above_that_mixture_meV_per_atom": 33}, "notes_on_the_results": {"notes": ["No lower state came from starting with parallel or opposed spins."]}, "run_times": {"relaxation_and_ground_state": ["The learned potential PET-MAD, first guess at the structure, which DFT may not use (6 atoms): 12 s on 4 vCPUs (AMD EPYC).", "Our DFT code, r²SCAN single point, 10 runs: from 7 s (6 atoms, 375 k-points, light settings) to 20 s (12 atoms, 225 k-points, spin-polarised, light settings) on 4 vCPUs (AMD EPYC), summing to 1.8 min.", "Our DFT code, r²SCAN single point, 2 runs (12 atoms, spin-polarised, light settings): 13 s (250 k-points) and 14 s (288 k-points) on 16 vCPUs (AMD EPYC).", "Our DFT code, r²SCAN relaxation (6 atoms, 375 k-points, 5 steps): 13 s on 4 vCPUs (AMD EPYC).", "Our DFT code, r²SCAN relaxation (6 atoms, 972 k-points, 5 steps): 11 s on 16 vCPUs (AMD EPYC).", "Our DFT code, r²SCAN single point with band energies (6 atoms, 450 k-points, bands at 238 k-points): 25 s on 4 vCPUs (AMD EPYC).", "Our DFT code, r²SCAN single point with density of states (6 atoms, 196 k-points, 1,568-point k-mesh for the density of states): 12 s on 4 vCPUs (AMD EPYC).", "Our DFT code, r²SCAN+SOC single point with density of states (6 atoms, 196 k-points, 1,568-point k-mesh for the density of states): 12 s on 16 vCPUs (AMD EPYC).", "Together these used 24 vCPU-minutes."]}}